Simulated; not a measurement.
{"formula": "Na2NiCoF6", "space_group": "P2_1/c", "property": "Bader charges", "method": {"name": "r²SCAN+U (U = 2.4 eV on Ni and 2.3 eV on Co), with Bader's analysis of the density", "program": "our DFT code", "known_error": "In our tests on over 100 crystals, our DFT code's and VASP's mean charges of an element differed by 0.01 e in the median, and by about 0.3 e at most, in perchlorates, where our DFT code's match a calculation with all the electrons."}, "notes": ["A Bader charge is not an oxidation state: in a salt it's usually smaller, and in an alloy it also counts how the atoms share the space.", "Our own script averages the atoms' charges, and gives any maximum of the density on a bond between two like atoms of a non-metal or metalloid to those atoms.", "The remaining notes are on the crystal's structure and ground state.", "In our tests on five chlorides and bromides, the gap in r²SCAN with a U was up to 1.5 eV too narrow. We have tested no fluoride, whose gap may be several eV too narrow.", "r²SCAN+U can choose the wrong magnetic order, or give one to a crystal that really has none."], "values": {"mean_charges_e": {"Na": 0.91, "Ni": 1.48, "Co": 1.54, "F": -0.81}, "mean_basin_volumes_Å3": {"Na": 8.0, "Ni": 8.7, "Co": 9.1, "F": 13.5}}, "structure": {"cell": {"a": 5.364, "b": 5.567, "c": 9.412, "beta": 125.06}, "sites": [["Na", "4e", 0.2653, 0.0608, 0.7472], ["Ni", "2a", 0, 0, 0], ["Co", "2d", 0.5, 0, 0.5], ["F", "4e", 0.1381, 0.0378, 0.2477], ["F", "4e", 0.2478, 0.7002, 0.0559], ["F", "4e", 0.3606, 0.1977, 0.0584]], "relaxed_in": "r²SCAN+U (U = 2.4 eV on Ni and 2.3 eV on Co)", "starting_structure": "a calculated one from the Alexandria database"}, "ground_state": {"method": "r²SCAN+U", "program": "our DFT code", "energy_above_hull_meV_per_atom": 3, "magnetic_order": "ferrimagnetic"}, "run_times": {"this_property": ["Our DFT code, r²SCAN+U single point with Bader charges (20 atoms, 180 k-points, spin-polarised): 73 s on 16 vCPUs (Intel Xeon)."]}}